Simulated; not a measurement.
{"formula": "Hf2O(PO4)2", "space_group": "Cmce", "property": "electric field gradients and quadrupole couplings", "method": {"name": "r²SCAN", "program": "dft", "known_error": "In our tests on 74 crystals, 83 quadrupole couplings of various elements lay typically 10% from the measured ones, and within 25% four times in five, though small ones can be far off."}, "notes": ["The gradients are for atoms at rest. Vzz is the tensor's principal value of largest size. A coupling is the size of eQVzz/h, for the isotope's tabulated quadrupole moment Q (Stone, IAEA, INDC(NDS)-0833, 2021). A site's number counts its element's sites in the structure's order.", "Spin–orbit coupling is left out, which can move the gradients at and beside Hf. In our tests it moved some heavy elements' by next to nothing, and Bi's in Bi₂Se₃ by over half.", "The remaining notes are on the crystal's structure and ground state.", "The gap in r²SCAN is typically 20 to 30% too narrow, by our tests."], "caution": "Some of these results are doubtful; see the notes after them.", "values": {"sites": {"Hf": {"Vzz_1e21_V_per_m2": -29.3, "asymmetry": 0.08, "isotope": "177Hf", "quadrupole_coupling_size_MHz": 2388, "highest_NQR_line_MHz": 511}, "P": {"Vzz_1e21_V_per_m2": 2.69, "asymmetry": 0.82}, "O1": {"Vzz_1e21_V_per_m2": 0.89, "asymmetry": 0.6, "Vzz_axis": "at 78° to its shortest bond (to Hf)", "isotope": "17O", "quadrupole_coupling_size_MHz": 0.552, "highest_NQR_line_MHz": 0.156}, "O2": {"Vzz_1e21_V_per_m2": 9.47, "asymmetry": 0.21, "Vzz_axis": "towards a neighbouring P", "isotope": "17O", "quadrupole_coupling_size_MHz": 5.86, "highest_NQR_line_MHz": 1.74}, "O3": {"Vzz_1e21_V_per_m2": 10.1, "asymmetry": 0.16, "Vzz_axis": "towards a neighbouring P", "isotope": "17O", "quadrupole_coupling_size_MHz": 6.22, "highest_NQR_line_MHz": 1.86}, "O4": {"Vzz_1e21_V_per_m2": 8.69, "asymmetry": 0.59, "Vzz_axis": "towards a neighbouring P", "isotope": "17O", "quadrupole_coupling_size_MHz": 5.38, "highest_NQR_line_MHz": 1.52}}}, "structure": {"cell": {"a": 6.61, "b": 8.661, "c": 11.864}, "sites": [["Hf", "8f", 0, 0.2059, 0.0621], ["P", "8f", 0, 0.1066, 0.3527], ["O", "4a", 0, 0, 0], ["O", "8f", 0, 0.0639, 0.6229], ["O", "8f", 0, 0.1383, 0.228], ["O", "16g", 0.1761, 0.1913, 0.415]], "relaxed_in": "r²SCAN", "starting_structure": "a calculated one from the Materials Cloud three-dimensional crystals database, as copied in the data set Massive Atomic Diversity"}, "ground_state": {"method": "r²SCAN", "program": "dft", "energy_above_hull_meV_per_atom": 5, "magnetic_order": "none"}, "notes_on_the_results": {"notes": ["By Löwdin's projections, O2's p orbital along the axis of Vzz holds 1.56 electrons, and the two across it 1.78 each on average; O3's p orbital along the axis of Vzz holds 1.54 electrons, and the two across it 1.78 each on average; O4's p orbital along the axis of Vzz holds 1.55 electrons, and the two across it 1.76 each on average. These counts move charge from anions to cations, so they compare only between sites with like neighbours, and to about 0.03 electron. In our tests such counts followed large changes of a gradient, but not always those of about 10%.", "Where the asymmetry is near 1, Vzz's sign and axis say little.", "The remaining notes are on the crystal's structure and ground state.", "The crystal lies 5 meV per atom above another structure of this formula, one from the Materials Project in space group C2/m."]}, "run_times": {"this_property": ["r²SCAN single point with electric field gradients (26 atoms, 144 k-points): 8 s on 16 vCPUs (AMD EPYC).", "r²SCAN single point (26 atoms, 144 k-points): 7 s on 16 vCPUs (AMD EPYC).", "Together these used 4.0 vCPU-minutes."]}}